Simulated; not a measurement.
{"formula": "C2H12FeN10O6", "space_group": "P-1", "property": "plasma frequency and Fermi velocity", "method": {"name": "r²SCAN+rVV10", "program": "The DFT code and BoltzTraP2 26.3.1", "known_error": "In our tests on 28 metals, its plasma frequencies missed the measured ones by 13% in the median and were mostly too high, most of all in the magnets Fe and FeSn, at 1.7 and 2.6 times the measured."}, "notes": ["The sums over the Fermi surface are at 300 K, without spin–orbit coupling. The plasma frequency is Drude's, unscreened. All electrons are taken to have one mean free path λ, which isn't calculated. Correlations that make electrons heavier are left out.", "These are the figures of the magnetic order that is given, and can change much with that order.", "The remaining notes are on the crystal's structure and ground state.", "Without a U, r²SCAN+rVV10 can turn an insulating salt or complex with moments into a metal.", "r²SCAN+rVV10 can give a metal moments that are too large, or that the real one lacks, and can choose the wrong order."], "caution": "Some of these results are doubtful; see the notes after them.", "structure": {"cell": {"a": 6.11, "b": 6.64, "c": 7.567, "alpha": 77.64, "beta": 74.96, "gamma": 70.91}, "sites": [["Fe", "1a", 0, 0, 0], ["C", "2i", 0.2005, 0.1251, 0.5663], ["O", "2i", 0.1347, 0.2165, 0.0542], ["O", "2i", 0.3385, 0.8004, 0.9285], ["O", "2i", 0.3608, 0.4538, 0.7996], ["N", "2i", 0.0246, 0.1499, 0.719], ["N", "2i", 0.1141, 0.6814, 0.5228], ["N", "2i", 0.1147, 0.2295, 0.4148], ["N", "2i", 0.1688, 0.728, 0.3431], ["N", "2i", 0.4266, 0.0092, 0.579], ["H", "2i", 0.1574, 0.22, 0.1781], ["H", "2i", 0.2239, 0.305, 0.9584], ["H", "2i", 0.2903, 0.5208, 0.69], ["H", "2i", 0.341, 0.6629, 0.8933], ["H", "2i", 0.4173, 0.8715, 0.812], ["H", "2i", 0.4702, 0.6226, 0.2422]], "relaxed_in": "r²SCAN+rVV10", "starting_structure": "a measured one from the Crystallography Open Database"}, "values": {"plasma_frequency_eV": 0.67, "rms_fermi_velocity_1e5_m_per_s": 1.72, "resistivity_times_mean_free_path_1e-16_ohm_m2": 205, "lowest_plasma_frequency_eV": 0.12, "highest_plasma_frequency_eV": 1.14, "resistivity_times_mean_free_path_along_best_axis_1e-16_ohm_m2": 72.4, "resistivity_times_mean_free_path_along_worst_axis_1e-16_ohm_m2": null, "spin_polarisation_of_current_percent": -100}, "ground_state": {"method": "r²SCAN+rVV10", "program": "dft", "energy_above_hull_meV_per_atom": 223, "magnetic_order": "ferromagnetic", "kind_of_order_is_decided_in_this_method": false}, "notes_on_the_results": {"notes": ["The plasma frequency is 1.14 eV along [10−1], 0.21 at 20° from [101] and 0.12 at 5° from b, with a root mean square of 0.67.", "The resistivity times λ is 72.4 × 10⁻¹⁶ Ω m² along [10−1], 1700 at 22° from [101] and 4100 at 3° from b, with a harmonic mean of 205. A product of over 999 isn't given as a value, since it is only rough, and the k-mesh's noise can make it far too low.", "The mean plasma frequency is 0.00 eV for the majority spin and 0.67 eV for the minority spin, which add in squares. In these sums the two spins have 0.00 and 0.05 states per eV and atom. With one relaxation time, the current's spin polarisation is 100%, in favour of the minority spin.", "A plasma frequency under 0.2 eV may be mostly the k-mesh's noise.", "A check of the slopes at some points suggests that the interpolation makes the plasma frequency about 3% too low.", "Its free electrons move almost only along one direction. Such a metal often opens a gap by a Peierls distortion, which needs a larger cell or less symmetry than the relaxation allows.", "In this method it has few carriers, whose number rests on a slight overlap of the bands, so these figures are only rough.", "The remaining notes are on the crystal's structure and ground state.", "Its volume ends 9% smaller than in the measured structure from which it began. The calculation leaves out thermal and zero-point expansion.", "The magnetic order is undecided, since the lowest states are too close to rank with confidence."]}, "run_times": {"this_property": ["r²SCAN+rVV10 single point with band energies, 26 runs (31 atoms, 384 k-points, spin-polarised): from 73 s (bands at 146 k-points) to 2.5 min (bands at 320 k-points) on 16 vCPUs, summing to 46 min.", "BoltzTraP2, band interpolation and Boltzmann transport, 4 runs (31 atoms, 3 bands): from 2 s (146 irreducible k-points) to 30 s (2,972 irreducible k-points) on 4 vCPUs (AMD EPYC), summing to 38 s.", "BoltzTraP2, band interpolation and Boltzmann transport (31 atoms, 3 bands, 8,401 irreducible k-points): 6.8 min on 32 vCPUs (AMD EPYC).", "Together these used 16 vCPU-hours."]}}